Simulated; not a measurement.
{"formula": "CaMg4Pd5", "space_group": "P4/mmm", "property": "Bader charges", "method": {"name": "r²SCAN, with Bader's analysis of the density", "program": "our DFT code", "known_error": "In our tests on over 100 crystals, our DFT code's and VASP's mean charges of an element differed by 0.01 e in the median, and by about 0.3 e at most, in perchlorates, where our DFT code's match a calculation with all the electrons."}, "notes": ["Sites are numbered by element in the order of the structure's list, and are given only where an element's atoms differ by 0.05 e or more.", "A Bader charge is not an oxidation state: in a salt it's usually smaller, and in an alloy it also counts how the atoms share the space.", "Our own script averages the atoms' charges, and gives any maximum of the density on a bond between two like atoms of a non-metal or metalloid to those atoms.", "Electrons between the atoms, as in an electride, count as an atom's unless the density has a maximum there."], "structure": {"cell": {"a": 3.172, "c": 16.667}, "sites": [["Ca", "1a", 0, 0, 0], ["Mg", "2g", 0, 0, 0.2151], ["Mg", "2g", 0, 0, 0.4054], ["Pd", "1d", 0.5, 0.5, 0.5], ["Pd", "2h", 0.5, 0.5, 0.1231], ["Pd", "2h", 0.5, 0.5, 0.312]], "relaxed_in": "r²SCAN", "starting_structure": "a calculated one from the Alexandria database"}, "values": {"mean_charges_e": {"Ca": 1.3, "Mg": 1.58, "Pd": -1.52}, "charges_of_unlike_sites_e": {"Pd1": -1.58, "Pd2": -1.45, "Pd3": -1.57}, "mean_basin_volumes_Å3": {"Ca": 13.2, "Mg": 5.6, "Pd": 26.4}}, "ground_state": {"method": "r²SCAN", "program": "our DFT code", "energy_above_hull_meV_per_atom": 26, "magnetic_order": "none"}, "run_times": {"this_property": ["Our DFT code, r²SCAN single point with Bader charges (10 atoms, 484 k-points): 21 s on 4 vCPUs (AMD EPYC)."]}}